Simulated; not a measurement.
{"formula": "Sc2Ni2In", "space_group": "P4/mbm", "property": "vacancy", "of": {"defect": "In vacancy", "ends_as": "Ni on In's site beside a vacancy of Ni", "charge": 0}, "method": {"name": "r²SCAN supercell, relaxed in a fixed cell", "program": "dft", "known_error": "In 25 pure metals the vacancy's energy was 0.3 eV from the measured one on average and up to 1.1 eV off; no alloy or metallic compound was checked, and of magnetic compounds only two oxides, whose O vacancies were 0.3 and 0.9 eV too high."}, "notes": ["It is in a supercell of 60 atoms that repeats every 10.1 Å.", "In the compound the chemical potential of In is at most its element's, and wherever it is lower, the vacancy costs less by as much.", "The remaining notes are on the crystal's structure and ground state.", "A real form can lie above another if it is made at high pressure or temperature. DFT can also misrank two forms, as r²SCAN puts rutile above anatase, and hcp Co above bcc."], "caution": "The crystal's structure or ground state is in some doubt; see the notes after the results.", "structure": {"cell": {"a": 7.143, "c": 3.31}, "sites": [["Sc", "4g", 0.1706, 0.6706, 0], ["Ni", "4h", 0.3773, 0.8773, 0.5], ["In", "2b", 0, 0, 0.5]], "relaxed_in": "r²SCAN", "starting_structure": "a calculated one from the Materials Project"}, "values": {"formation_energy_with_its_atom_put_in_its_element_eV": 2.02, "the_same_with_no_atom_moved_eV": 2.7, "element_as": "tetragonal In (space group I4/mmm)", "change_of_net_moment_muB": 0.0}, "ground_state": {"method": "r²SCAN", "program": "dft", "energy_above_hull_meV_per_atom": 14, "magnetic_order": "none"}, "notes_on_the_results": {"notes": ["Relaxing moves the nearest atoms: 4 Ni by between 2.65 Å inwards and 0.01 Å outwards; 8 Sc by 0.10 Å inwards on average; 2 In by under 0.01 Å. One Ni atom moves into the empty site and leaves its own, so the defect is an antisite beside a vacancy of Ni. The distances that shorten by 0.4 Å or more, to under 3.6 Å, are 4 Ni–Sc from 5.33 to 2.92 Å, 1 Ni–Ni from 5.67 to 2.66 Å, 2 Ni–Ni from 4.01 to 2.75 Å and 2 In–Ni from 4.36 to 3.32 Å.", "A learned potential (PET-OMat) gave DFT its first guess. It also pushed the atoms around this vacancy to look for other minima, and the lowest that it reached in that way led DFT to the form that counts. Such a search can miss a still lower one. Also relaxed: the same site from its first guess, 0.56 eV higher (its largest move is Ni's 0.11 Å). That comparison is only on the relaxation's coarser k-points.", "The remaining notes are on the crystal's structure and ground state.", "Another structure of this formula, one built by analogy with a form of Lu₂Ni₂In, in space group Cmmm, lies 9 meV per atom below the crystal."]}, "run_times": {"this_property": ["The learned potential PET-OMat, relaxations of a supercell with a vacancy (59 atoms, 1 defect position): 26 s on 16 vCPUs (AMD EPYC).", "r²SCAN relaxation in a fixed cell, 3 runs (16 k-points, 4 steps): from 91 s to 2.9 min (both of those: 59 atoms) on 4 vCPUs, summing to 6.2 min.", "r²SCAN single point, 6 runs: from 6 s (10 atoms, 96 k-points) to 7.6 min (59 atoms, 16 k-points, spin-polarised) on 4 vCPUs, summing to 16 min.", "r²SCAN single point, 2 runs (59 atoms): 8 s (16 k-points, spin-polarised) and 9 s (147 k-points) on one H100 GPU.", "Together these used 97 vCPU-minutes and 16 s of an H100.", "Its runs, timed or not, include those on the perfect crystal, but not any shared ones behind its element's energy."]}}